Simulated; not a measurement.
{"formula": "C2H9BKN", "space_group": "P2_1/c", "property": "Bader charges", "method": {"name": "r²SCAN+rVV10, with Bader's analysis of the density", "program": "our DFT code", "known_error": "In our tests on over 100 crystals, our DFT code's and VASP's mean charges of an element differed by 0.01 e in the median, and by about 0.3 e at most, in perchlorates, where our DFT code's match a calculation with all the electrons."}, "notes": ["Sites are numbered by element in the order of the structure's list, and are given only where an element's atoms differ by 0.05 e or more.", "A Bader charge is not an oxidation state: in a salt it's usually smaller, and in an alloy it also counts how the atoms share the space.", "Our own script averages the atoms' charges, and gives any maximum of the density on a bond between two like atoms of a non-metal or metalloid to those atoms.", "The remaining notes are on the crystal's structure and ground state.", "The gap in r²SCAN+rVV10 is typically 20 to 30% too narrow, by our tests."], "structure": {"cell": {"a": 10.645, "b": 5.347, "c": 9.373, "beta": 95.32}, "sites": [["K", "4e", 0.1387, 0.0264, 0.1841], ["B", "4e", 0.1524, 0.4984, 0.3454], ["C", "4e", 0.3493, 0.1884, 0.9624], ["C", "4e", 0.3632, 0.5868, 0.2664], ["N", "4e", 0.2856, 0.0976, 0.8294], ["H", "4e", 0.092, 0.1617, 0.905], ["H", "4e", 0.0971, 0.5396, 0.2257], ["H", "4e", 0.1509, 0.6958, 0.4172], ["H", "4e", 0.2925, 0.1671, 0.5081], ["H", "4e", 0.3201, 0.6427, 0.1606], ["H", "4e", 0.3679, 0.039, 0.0438], ["H", "4e", 0.377, 0.7578, 0.3333], ["H", "4e", 0.4413, 0.2296, 0.4459], ["H", "4e", 0.4572, 0.5125, 0.2519]], "relaxed_in": "r²SCAN+rVV10", "starting_structure": "a measured one from the Crystallography Open Database"}, "values": {"mean_charges_e": {"K": 0.85, "B": 1.93, "C": 0.35, "N": -1.42, "H": -0.23}, "charges_of_unlike_sites_e": {"H1": -0.67, "H2": -0.67, "H3": -0.66, "H4": 0.0, "H5": -0.02, "H6": -0.04, "H7": -0.03, "H8": 0.0, "H9": 0.01}, "mean_basin_volumes_Å3": {"K": 20.3, "B": 2.8, "C": 8.6, "N": 12.5, "H": 8.7}}, "ground_state": {"method": "r²SCAN+rVV10", "program": "our DFT code", "energy_above_hull_meV_per_atom": 138, "magnetic_order": "none"}, "notes_on_the_results": {"notes": ["The remaining notes are on the crystal's structure and ground state.", "Its volume ends 7% smaller than in the measured structure from which it began. The calculation leaves out thermal and zero-point expansion."]}, "run_times": {"this_property": ["Our DFT code, r²SCAN+rVV10 single point with Bader charges (56 atoms, 80 k-points): 15 s on 16 vCPUs (AMD EPYC)."]}}